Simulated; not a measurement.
{"formula": "Ta5Ga3B", "space_group": "P6_3/mcm", "property": "orbital make-up of the electronic states", "method": {"name": "r²SCAN, with Löwdin's projections of the states", "program": "our DFT code", "known_error": "In our tests on 61 crystals, our DFT code and VASP agreed within 0.05 eV on a centre and 1 point on a share nine times in ten, but another choice of orbitals often changes a share by 10 to 60% of itself, and typically moves a centre by 0.1 eV, or by 0.3 for an early metal's d and 0.7 for a metal's p."}, "notes": ["Our DFT code projects the states on free atoms' orbitals, made orthogonal by Löwdin's method, and our own script averages over energy, so counts and shares are approximate.", "A shell's centre is the mean energy of the middle 80% of its filled states, over all its element's atoms, and its marks are the means around their 10% and 90% points. Its count includes its share of the bonds, so a formally empty shell has one too.", "Energies are from the Fermi level, and states are counted down to −17 eV. A shell may have gaps between its marks, so its centre is a mean and needn't be a level. Weight in a distant band can pull a mark far out, and the centre too.", "Densities of states are of both spins, and are converged to about 5%, except beside narrow peaks and in dips. Those at the Fermi level are averaged over about 0.1 eV, so beside a steep edge they take in its tail.", "The rest of the states lies in shells that aren't named, such as most elements' outer s, or in no orbital, as between the atoms. Most metals' empty p shells aren't projected on, so their neighbours' counts and shares take in part of that weight.", "These states are calculated without spin–orbit coupling, which would split Ta 5d."], "structure": {"cell": {"a": 7.733, "c": 5.308}, "sites": [["Ta", "4d", "1/3", "2/3", 0], ["Ta", "6g", 0.2431, 0, 0.25], ["Ga", "6g", 0.5982, 0, 0.25], ["B", "2b", 0, 0, 0]], "relaxed_in": "r²SCAN", "starting_structure": "a calculated one from the Materials Project"}, "values": {"filled_shells": {"Ta 5d": {"electrons_per_atom": 4.0, "centre_eV": -2.52, "lower_mark_eV": -6.3, "upper_mark_eV": -0.6}, "Ga 4s": {"electrons_per_atom": 1.0, "centre_eV": -7.23, "lower_mark_eV": -9.3, "upper_mark_eV": -3.5}, "Ga 4p": {"electrons_per_atom": 2.4, "centre_eV": -3.08, "lower_mark_eV": -6.9, "upper_mark_eV": -1.0}, "B 2p": {"electrons_per_atom": 2.5, "centre_eV": -3.62, "lower_mark_eV": -6.8, "upper_mark_eV": -1.6}}, "states_at_the_fermi_level_per_eV_per_atom": 0.24, "mean_states_per_eV_per_atom_in_ranges_from_the_fermi_level": {"−1.5 to 0 eV": 0.55, "−0.3 to 0 eV": 0.31, "0 to 0.3 eV": 0.29, "0 to 1.5 eV": 0.35}, "shares_at_the_fermi_level_percent": {"Ta 5d": 83, "Ga 4p": 9, "B 2p": 5, "Ga 4s": 1, "the rest": 4}, "states_at_the_fermi_level_per_eV_per_atom_of_its_element": {"Ta 5d": 0.36, "Ga 4s": 0.005, "Ga 4p": 0.062, "B 2p": 0.099}}, "ground_state": {"method": "r²SCAN", "program": "our DFT code", "energy_above_hull_meV_per_atom": 0, "magnetic_order": "none"}, "notes_on_the_results": {"notes": ["Within 1.5 eV of the Fermi level the density of states, per eV and atom and averaged over about 0.1 eV, is highest (0.86) at the lower end of that range. Within 1.5 eV of the Fermi level it is lowest (0.20) at +0.45 eV."]}, "run_times": {"this_property": ["Our DFT code, r²SCAN single point with density of states (18 atoms, 252 k-points, 1,300-point k-mesh for the density of states): 39 s on 16 vCPUs (Intel Xeon)."]}}